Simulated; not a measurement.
{"formula": "C17H8Br2O3", "space_group": "C2/c", "property": "orbital make-up of the electronic states", "method": {"name": "r²SCAN+rVV10, with Löwdin's projections of the states", "program": "our DFT code", "known_error": "In our tests on 61 crystals, our DFT code and VASP agreed within 0.05 eV on a centre and 1 point on a share nine times in ten, but another choice of orbitals often changes a share by 10 to 60% of itself, and typically moves a centre by 0.1 eV, or by 0.3 for an early metal's d and 0.7 for a metal's p."}, "notes": ["Our DFT code projects the states on free atoms' orbitals, made orthogonal by Löwdin's method, and our own script averages over energy, so counts and shares are approximate.", "A shell's centre is the mean energy of the middle 80% of its filled states, over all its element's atoms, and its marks are the means around their 10% and 90% points. Its count includes its share of the bonds, so a formally empty shell has one too.", "What a shell has below the lowest energy that is counted, as in the 2s bands of N, O and F, is left out, so its count can be short.", "Energies are from the valence-band top, and states are counted down to −12 eV. A shell may have gaps between its marks, so its centre is a mean and needn't be a level. Weight in a distant band can pull a mark far out, and the centre too.", "The shares of the highest filled and the lowest empty state are means over any states that are degenerate with them. Those within 0.3 eV can differ, since a flatter band nearby can outweigh that state.", "The rest of the states lies in shells that aren't named, such as most elements' outer s, or in no orbital, as between the atoms.", "These states are calculated without spin–orbit coupling, which would split Br 4p.", "The remaining notes are on the crystal's structure and ground state.", "In a crystal of molecules, the gap in r²SCAN+rVV10 was typically 35 to 45% narrower than by G₀W₀ in our tests."], "structure": {"cell": {"a": 29.562, "b": 6.203, "c": 7.726, "beta": 106.18}, "sites": [["C", "4e", 0, 0.0037, 0.25], ["C", "8f", 0.0368, 0.1158, 0.6989], ["C", "8f", 0.0534, 0.3228, 0.7234], ["C", "8f", 0.0947, 0.3265, 0.6621], ["C", "8f", 0.0995, 0.1166, 0.6014], ["C", "8f", 0.1295, 0.4798, 0.6626], ["C", "8f", 0.1363, 0.0512, 0.5361], ["C", "8f", 0.1673, 0.4115, 0.6044], ["C", "8f", 0.171, 0.2027, 0.5399], ["H", "8f", 0.0391, 0.4554, 0.7818], ["H", "8f", 0.1274, 0.3583, 0.2118], ["H", "8f", 0.1387, 0.1109, 0.9879], ["H", "8f", 0.2013, 0.1594, 0.4941], ["O", "4e", 0, 0.202, 0.25], ["O", "8f", 0.0645, 0.0117, 0.1237], ["Br", "8f", 0.2179, 0.3945, 0.1161]], "relaxed_in": "r²SCAN+rVV10", "starting_structure": "a measured one from the Crystallography Open Database"}, "values": {"filled_shells": {"C 2p": {"electrons_per_atom": 2.6, "centre_eV": -4.95, "lower_mark_eV": -9.4, "upper_mark_eV": -0.9}, "H 1s": {"electrons_per_atom": 0.7, "centre_eV": -6.14, "lower_mark_eV": -9.9, "upper_mark_eV": -3.4}, "O 2p": {"electrons_per_atom": 4.3, "centre_eV": -4.67, "lower_mark_eV": -8.8, "upper_mark_eV": -0.8}, "Br 4p": {"electrons_per_atom": 5.0, "centre_eV": -2.32, "lower_mark_eV": -5.4, "upper_mark_eV": -0.7}}, "shares_within_0.3_eV_of_the_valence_band_top_percent": {"C 2p": 81, "Br 4p": 12, "O 2p": 6, "the rest": 1}, "shares_within_0.3_eV_of_the_conduction_band_bottom_percent": {"C 2p": 74, "O 2p": 22, "the rest": 3}, "shares_of_the_highest_filled_state_percent": {"C 2p": 92, "Br 4p": 7, "O 2p": 1, "the rest": 1}, "shares_of_the_lowest_empty_state_percent": {"C 2p": 77, "O 2p": 19, "the rest": 3}}, "ground_state": {"method": "r²SCAN+rVV10", "program": "our DFT code", "energy_above_hull_meV_per_atom": 304, "magnetic_order": "none"}, "run_times": {"this_property": ["Our DFT code, r²SCAN+rVV10 single point with density of states (60 atoms, 4×4×4 k-mesh, 648-point k-mesh for the density of states): 2.7 min on 16 vCPUs (AMD EPYC)."]}}